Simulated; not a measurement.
{"formula": "Y2AlSi3", "space_group": "Fmmm", "property": "plasma frequency and Fermi velocity", "method": {"name": "r²SCAN", "program": "The DFT code and BoltzTraP2 26.3.1", "known_error": "In our tests on 28 metals, its plasma frequencies missed the measured ones by 13% in the median and were mostly too high, most of all in the magnets Fe and FeSn, at 1.7 and 2.6 times the measured."}, "notes": ["BoltzTraP2 interpolated the bands from 1024 irreducible k-points. The sums over the Fermi surface are at 300 K, without spin–orbit coupling. The plasma frequency is Drude's, unscreened. All electrons are taken to have one mean free path λ, which isn't calculated. Correlations that make electrons heavier are left out."], "caution": "The crystal's structure or ground state is in some doubt; see the notes after the results.", "structure": {"cell": {"a": 8.046, "b": 8.144, "c": 14.37}, "sites": [["Y", "8f", 0.25, 0.25, 0.25], ["Y", "8g", 0.2481, 0, 0], ["Al", "8i", 0, 0, 0.3334], ["Si", "8i", 0, 0, 0.1668], ["Si", "16m", 0, 0.2476, 0.0823]], "relaxed_in": "r²SCAN", "starting_structure": "a calculated one from the Alexandria database"}, "values": {"plasma_frequency_eV": 4.78, "rms_fermi_velocity_1e5_m_per_s": 5.82, "resistivity_times_mean_free_path_1e-16_ohm_m2": 13.2, "lowest_plasma_frequency_eV": 3.94, "highest_plasma_frequency_eV": 5.33, "resistivity_times_mean_free_path_along_best_axis_1e-16_ohm_m2": 11.0, "resistivity_times_mean_free_path_along_worst_axis_1e-16_ohm_m2": 17.9}, "ground_state": {"method": "r²SCAN", "program": "dft", "energy_above_hull_meV_per_atom": 72, "magnetic_order": "none"}, "notes_on_the_results": {"notes": ["The plasma frequency is 5.33 eV along c, 4.95 along b and 3.94 along a, with a root mean square of 4.78. On their own k-mesh, these sums have 0.51 states per eV and atom at the Fermi level.", "The resistivity times λ is 11.0 × 10⁻¹⁶ Ω m² along c, 12.4 along b and 17.9 along a, with a harmonic mean of 13.2.", "The remaining notes are on the crystal's structure and ground state.", "Another structure of this formula, one built by analogy in space group Pnma, lies 54 meV per atom below the crystal."]}, "run_times": {"this_property": ["r²SCAN single point with band energies, 7 runs (12 atoms, 180 k-points): from 10 s to 54 s (both of those: bands at 320 k-points) on 16 vCPUs, summing to 2.8 min.", "BoltzTraP2, band interpolation and Boltzmann transport, 4 runs (12 atoms, 8 bands): from 5 s (71 irreducible k-points) to 10 s (1,024 irreducible k-points) on 4 vCPUs (Intel Xeon), summing to 29 s.", "Together these used 46 vCPU-minutes."]}}